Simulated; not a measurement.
{"formula": "Y2NpO6", "space_group": "Immm", "property": "effective masses", "method": {"name": "r²SCAN without spin–orbit coupling or phonons, as the bare bands' conductivity masses, averaged over each edge's carriers at 300 K", "program": "The DFT code and BoltzTraP2 26.3.1"}, "notes": ["A carrier's mass is the harmonic mean over directions.", "The distance to the next band is the least at one k-point, among the states within 0.1 eV of the edge.", "A density-of-states mass is that of one band with both spins which would hold as many carriers.", "The moments are held in their order, which a real crystal may have lost at 300 K. Another order, even of nearly the same energy, can halve or double a heavy mass.", "Values are capped at 50 mₑ. A heavier mass is only rough, and the interpolation's noise can make it far too light.", "In reality an actinide's 5f bands are much changed by spin–orbit coupling and by correlation, which are left out, so the figures for any edge that is made of them are only a rough guide.", "Coordinates of k are in the reciprocal axes of the conventional cell.", "The remaining notes are on the crystal's structure and ground state.", "A partly filled 5f shell has several states in r²SCAN, and a calculation can end in one that is up to 0.1 eV per atom above the lowest, with another gap and another ranking of the magnetic orders.", "The ground state's moments on neptunium are the spins alone, without the orbital moments that spin–orbit coupling brings. The real moments on neptunium, and their order, may be quite different, or they may vanish.", "r²SCAN puts the filled 5f levels of neptunium too high and the empty ones too low, so the real gap may be much wider than r²SCAN's, as it was by 1.5 to 2 eV in our tests of three dioxides.", "With spin–orbit coupling a gap in r²SCAN is usually too narrow, so it needn't be nearer the real one than the gap without.", "r²SCAN can choose the wrong magnetic order, or give one to a crystal that really has none."], "caution": "Some of these results are doubtful; see the notes after them.", "structure": {"cell": {"a": 3.872, "b": 5.301, "c": 10.925}, "sites": [["Y", "4i", 0, 0, 0.3359], ["Np", "2a", 0, 0, 0], ["O", "4h", 0, 0.2688, 0.5], ["O", "8l", 0, 0.2417, 0.1555]], "relaxed_in": "r²SCAN", "starting_structure": "a calculated one, made by putting other elements into a structure from the Materials Project or the Crystallography Open Database and relaxing it with the learned potential PET-OMat"}, "values": {"electron_mass_mₑ": 5.2, "electron_masses_by_direction_mₑ": {"along b": 3.5, "along a": 5.0, "along c": 10}, "electron_density_of_states_mass_mₑ": 7.0, "effective_density_of_conduction_states_at_300_K_per_cm3": 4.7e+20, "conduction_bottom_at": "near k = (0.35, 0, 0.42)", "distance_to_the_next_conduction_band_of_its_spin_eV": 0.0, "distance_to_the_conduction_bottom_of_the_other_spin_eV": 0.5, "hole_mass_mₑ": 6.9, "hole_masses_by_direction_mₑ": {"along a": 2.6, "along b": 26, "along c": "over 50"}, "hole_density_of_states_mass_mₑ": 8.5, "effective_density_of_valence_states_at_300_K_per_cm3": 6.2e+20, "valence_top_at": "Γ", "distance_to_the_next_valence_band_of_its_spin_eV": 0.92, "distance_to_the_valence_top_of_the_other_spin_eV": 0.94}, "ground_state": {"method": "r²SCAN", "program": "dft", "energy_above_hull_meV_per_atom": 0, "magnetic_order": "ferromagnetic", "kind_of_order_is_decided_in_this_method": false}, "notes_on_the_results": {"notes": ["Holes, whose edge lies at Γ: 2.59 mₑ along a, 26.2 along b and 120 along c, with a harmonic mean of 6.93. Their density-of-states mass, that of one band with both spins which would hold as many carriers as all their valleys do, is 8.50 mₑ. At the edge's own wavevector, the next band of its spin lies 1.11 eV lower. Among the states within 0.1 eV of the edge, that vertical distance falls to about 0.92 eV. The other spin's edge lies about 0.94 eV lower.", "HSE06 puts the conduction bottom at zone-boundary point k = (0.5, 0, 0.5), so the electrons' masses may differ from these.", "HSE06 puts the valence top at zone-boundary point k = (0, 0.5, 0.5), so the holes' masses may differ from these.", "The gap of these bands, 0.63 eV, is well under HSE06's, 2.29, so their edges may be other states than the real ones, or have other shapes.", "The remaining notes are on the crystal's structure and ground state.", "The magnetic order is undecided, since the lowest states are too close to rank with confidence.", "The gap depends on the order: in r²SCAN and on the same k-points, another state, with opposed spins and no net moment, has a gap that is 0.09 eV wider."], "on_the_method": {"known_error": "We have no test on magnets or on bands as narrow as its electrons' and holes', whose masses depend strongly on the functional, and whose real carriers often hop as small polarons."}}, "run_times": {"this_property": ["r²SCAN single point with band energies, 4 runs (9 atoms, 480 k-points, spin-polarised): from 19 s (bands at 93 k-points) to 44 s (bands at 320 k-points) on 16 vCPUs (Intel Xeon), summing to 1.9 min.", "r²SCAN single point with band energies (9 atoms, 480 k-points, bands at 2 k-points, spin-polarised): 31 s on 4 vCPUs (AMD EPYC).", "BoltzTraP2, band interpolation and Boltzmann transport (9 atoms, 4 bands, 353 irreducible k-points): 4 s on 4 vCPUs (AMD EPYC).", "Together these used 33 vCPU-minutes."]}}